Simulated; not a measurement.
{"formula": "Bi2O2Te", "space_group": "I4/mmm", "property": "a calculation that gave no result", "of": {"calculation": "an absorption spectrum with spin–orbit coupling", "settings": {"gap": "HSE06", "wavelength": 589, "thickness": 500}}, "method": {"name": "an absorption spectrum with spin–orbit coupling, for the crystal as relaxed in r²SCAN", "program": "dft"}, "notes": ["The remaining notes are on the crystal's structure and ground state.", "The ground state's two gaps alone don't show whether spin–orbit coupling has inverted the bands.", "Without spin–orbit coupling, the gap in r²SCAN of a compound of Pb, Bi or Po can be far wider than the real one, as it is in PbTe and Bi₂Te₃.", "With spin–orbit coupling a gap in r²SCAN is usually too narrow, unless the bands are inverted, so it needn't be nearer the real one than the gap without."], "structure": {"cell": {"a": 3.989, "c": 12.79}, "sites": [["Bi", "4e", 0, 0, 0.3458], ["O", "4d", 0, 0.5, 0.25], ["Te", "2a", 0, 0, 0]], "relaxed_in": "r²SCAN", "starting_structure": "a calculated one from the Materials Project"}, "ground_state": {"method": "r²SCAN", "program": "dft", "energy_above_hull_meV_per_atom": 0, "magnetic_order": "none"}, "notes_on_the_results": {"notes": ["With spin–orbit coupling r²SCAN's bands have no gap, against 0.13 eV without it, and a metal's spectrum with the coupling hasn't been set up here."]}, "run_times": {"this_calculation": ["r²SCAN single point, 2 runs (5 atoms): 2 s (100 k-points) and 3 s (400 k-points) on 4 vCPUs (AMD EPYC).", "r²SCAN+SOC single point with band energies (5 atoms, 147 k-points, with a search for the band edges): 15 s on 16 vCPUs (AMD EPYC).", "Together these used 4.3 vCPU-minutes."]}}